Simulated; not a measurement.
{"formula": "SnO2", "space_group": "Pbcn", "property": "point defect", "of": {"defect": "interstitial O"}, "method": {"name": "DD-RSH-CAM supercell at one k-point, with the atoms held where r²SCAN left them after a search in PBEsol, and corrected for its size", "program": "VASP 6.6.1, with our DFT code for the band gap and the permittivities, and pydefect 0.10.1 for the correction"}, "notes": ["Charges from +4 to −2 were calculated, in a supercell of 96 atoms whose images lie 11.1 Å apart. There, at one mean-value k-point, away from Γ, VASP relaxed 27 defect structures with PBEsol, and then, with r²SCAN, the best at each charge that the defect held. A relaxation stops, often at its first step in the second functional, once it is predicted to gain under 4 meV more in the first or 8 meV in the second, and that gain is counted. One that runs out of steps may have up to 50 meV left. The size correction (after Kumagai and Oba) uses a static permittivity of 11.4 to 12.0 by axis.", "VASP then ran DD-RSH-CAM on seven of the defect's structures and on the perfect cell, with the atoms held. Those are the states that were stable in r²SCAN or might become so, and the hybrid hasn't tested any other charge. The valence-band top is the perfect cell's highest level, moved by r²SCAN's step from its k-point to the true top, and the gap of 4.3 eV is DD-RSH-CAM's by our DFT code. These values leave out spin–orbit coupling, which hardly changes the ground state's gap. DD-RSH-CAM's share of exact exchange falls from 100% at short range to 24% at long range, which is the inverse of the crystal's electronic permittivity, and is half way between at 0.3 Å.", "Each charge's spin was chosen at a k-point that splits degenerate levels, and in PBEsol unless another came close there, so a higher one may be the true one. Only the nearest neighbours are listed, so longer bonds may be left out.", "The remaining notes are on the crystal's structure and ground state.", "The gap of an oxide of Zn, Cd, In or tetravalent Sn in r²SCAN is often half the real one."], "caution": "Some of these results are doubtful; see the notes after them.", "values": {"host_band_gap_eV": 4.32, "stable_charges": [3, 2, 1, 0], "transition_levels": [{"charges": "+3/+2", "above_valence_band_eV": 0.19, "below_conduction_band_eV": 4.13}, {"charges": "+2/+1", "above_valence_band_eV": 2.16, "below_conduction_band_eV": 2.16}, {"charges": "+1/0", "above_valence_band_eV": 2.26, "below_conduction_band_eV": 2.05}]}, "structure": {"cell": {"a": 4.731, "b": 5.745, "c": 5.239}, "sites": [["Sn", "4c", 0, 0.1651, 0.25], ["O", "8d", 0.2298, 0.1077, 0.5789]], "relaxed_in": "r²SCAN", "starting_structure": "a calculated one from the Open Quantum Materials Database"}, "ground_state": {"method": "r²SCAN", "program": "our DFT code", "energy_above_hull_meV_per_atom": 17, "magnetic_order": "none"}, "notes_on_the_results": {"notes": ["As the Fermi level rises through the gap, the defect's charge goes from +3 to +2, then +1, then 0. (+3/+2) lies 0.19 eV above the valence-band top and 4.13 eV below the conduction-band bottom. (+2/+1) lies 2.16 eV above the valence-band top and 2.16 eV below the conduction-band bottom. (+1/0) lies 2.26 eV above the valence-band top and 2.05 eV below the conduction-band bottom. No negative state was found to be stable in the gap (though the crossing (0/−1) lies only 0.34 eV inside the conduction band).", "Counting from the valence-band top, the study from r²SCAN's energies, in HSE06's gap of 3.1 eV, has (+2/+1) at 0.97 eV; (+1/0) at 1.42 eV. That puts (+2/+1) 2.16 eV and (+1/0) 1.71 eV below HSE06's conduction-band bottom.", "At a charge of 0, it has 1 O at 1.58 Å. At a charge of +1, with one unpaired electron and 64% of the atoms' spin on one O, it has 1 O at 1.45 Å. At a charge of +2, it has 2 O at 1.47 to 1.50 Å. At a charge of +3, with one unpaired electron and 78% of the atoms' spin on two O, it has 2 O at 1.46 Å.", "At a charge of +3, DD-RSH-CAM leaves a force of 2.5 eV/Å, net of any in the perfect cell, on an atom, so that state might gain up to some tenths of an eV by relaxing.", "That near the valence-band top, and at so high a charge, (+3/+2) may not lie in the gap at all, given the error of the correction for the cell's size.", "The charge +1 is stable by only 0.05 eV, which is within this method's error, so it may not be stable at all. In the study in r²SCAN, the last hole at a charge of +3 is bound hardly more deeply, if at all, than one that traps itself in the perfect crystal, which gains 0.66 eV with its self-interaction avoided. So it may belong or pass to the host, and that charge may not be stable. In our tests on nine oxides of Zn, Cd or main-group metals, DD-RSH-CAM's gap was always wider than the measured one, by 0.7 eV on average. So this gap may be too wide, and levels may lie nearer one edge or both than is given.", "The remaining notes are on the crystal's structure and ground state.", "The crystal lies 17 meV per atom above another structure of this formula, one from the Materials Project in space group P4_2/mnm."], "on_the_method": {"known_error": "This sort of defect wasn't checked systematically, but donors' levels deeper than 0.1 eV were 0.4 eV from measured ones on average, and anion vacancies' 0.2 eV."}}, "run_times": {"this_property": ["Our DFT code, r²SCAN DFPT permittivity and Born charges with their ground state (12 atoms, 120 k-points, further k-points of its own for the field's response): 25 s on 16 vCPUs (AMD EPYC).", "Our DFT code, RPA@r²SCAN dielectric matrix at one q-point with its ground state (12 atoms, 4 k-points, 1,278 empty bands, 150 eV screening cutoff): 41 s on 16 vCPUs (Intel Xeon).", "Our DFT code, DD-RSH-CAM single point (12 atoms, 64 k-points): 17 s on 16 vCPUs (AMD EPYC 9R45).", "Our DFT code, DD-RSH-CAM's screened stand-in single point with band energies (12 atoms, 64 k-points, bands at 2 k-points): 84 s on 16 vCPUs (Intel Xeon).", "Our DFT code, r²SCAN single point (12 atoms, 72 k-points): 7 s on 4 vCPUs (Intel Xeon Platinum 8488C).", "Our DFT code, HSE06 single point with band energies (12 atoms, 64 k-points, bands at 2 k-points): 21 s on 16 vCPUs (Intel Xeon 6975P-C).", "Our DFT code, r²SCAN single point with band energies (12 atoms, 128 k-points, bands at 4 k-points): 5 s on 4 vCPUs (AMD EPYC).", "Our DFT code, r²SCAN DFPT Γ-point phonons, permittivity and Born charges with their ground state (12 atoms, 120 k-points, further k-points of its own for the field's response): 2.6 min on 4 vCPUs (Intel Xeon 6975P-C).", "pydefect, finite-size charge corrections, 33 runs: 2 to 4 s each on 4 vCPUs, summing to 75 s.", "Its runs, timed or not, include those on the perfect crystal, and the semilocal search for the defect's structures."]}}